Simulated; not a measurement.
{"formula": "NaHf2(AsO4)3", "space_group": "R-3c", "property": "point defect", "of": {"defect": "Al on Hf's site"}, "method": {"name": "HSE06 supercell at one k-point, with the atoms held where r²SCAN left them after a search in PBEsol, and corrected for its size", "program": "VASP 6.6.1, with our DFT code for the band gap and the permittivities, and pydefect 0.10.1 for the correction", "known_error": "Only two deep acceptors' levels were checked, which were 0.06 and 0.13 eV deeper than measured; it binds localised holes less deeply than our study in r²SCAN, by up to 2 eV in the widest gaps."}, "notes": ["Charges from +1 to −1 were calculated, in a supercell of 108 atoms whose images lie 9.3 Å apart. There, at one mean-value k-point, away from Γ, VASP relaxed eleven defect structures with PBEsol, and then, with r²SCAN, the best at each charge that the defect held. A relaxation stops, often at its first step in the second functional, once it is predicted to gain under 4 meV more in the first or 8 meV in the second, and that gain is counted. One that runs out of steps may have up to 50 meV left. The size correction (after Kumagai and Oba) uses a static permittivity of 8.4 to 9.5 by axis.", "VASP then ran HSE06 on three of the defect's structures and on the perfect cell, with the atoms held. Those are the states that were stable in r²SCAN or might become so, and the hybrid hasn't tested any other charge. The valence-band top is the perfect cell's highest level, moved by r²SCAN's step from its k-point to the true top, and the gap of 6.2 eV is HSE06's by our DFT code. These values leave out spin–orbit coupling, which hardly changes the ground state's gap.", "Only the nearest neighbours are listed, so longer bonds may be left out.", "The remaining notes are on the crystal's structure and ground state.", "The gap in r²SCAN is typically 20 to 30% too narrow, by our tests."], "caution": "Some of these results are doubtful; see the notes after them.", "values": {"host_band_gap_eV": 6.2, "stable_charges": [0, -1], "further_charges_may_be_stable": true, "transition_levels": [{"charges": "0/-1", "above_valence_band_eV": 0.92, "below_conduction_band_eV": 5.27}]}, "structure": {"cell": {"a": 9.168, "c": 22.932}, "sites": [["Na", "6b", 0, 0, 0], ["Hf", "12c", 0, 0, 0.1426], ["As", "18e", 0.2909, 0, 0.25], ["O", "36f", 0.0111, 0.1923, 0.1902], ["O", "36f", 0.0227, 0.1838, 0.9166]], "relaxed_in": "r²SCAN", "starting_structure": "a calculated one from the Materials Cloud three-dimensional crystals database, as copied in the data set Massive Atomic Diversity"}, "ground_state": {"method": "r²SCAN", "program": "our DFT code", "energy_above_hull_meV_per_atom": 0, "magnetic_order": "none"}, "notes_on_the_results": {"notes": ["As the Fermi level rises through the gap, the defect's charge goes from 0 to −1. (0/−1) lies 0.92 eV above the valence-band top and 5.27 eV below the conduction-band bottom. No positive state was found to be stable in the gap (but no starting structure put a second hole into the first one's distortion).", "Counting from the valence-band top, the study from r²SCAN's energies, in the same gap, has (0/−1) at 1.68 eV. That study's energy at a charge of 0 isn't plain r²SCAN's, whose self-interaction tends to spread a carrier. The trapped hole's energy is taken from its orbital, as calculated in the same structure without that carrier.", "At a charge of −1, it has 6 O at 1.90 to 1.96 Å, where Hf had 6 O at 2.03 to 2.09 Å. At a charge of 0, with one unpaired electron and 77% of the atoms' spin on one O, it has 6 O at 1.82 to 2.18 Å, where Hf had 6 O at 2.03 to 2.09 Å.", "With self-interaction taken out, the study in r²SCAN traps a hole 1.68 eV from the valence-band top, at a charge of 0. Methods can differ by half an eV or more on such a carrier, even on one structure.", "HSE06 often makes so wide a gap too narrow, by a few tenths of an eV or, in the widest, by over 2 eV, so levels may lie further from one edge or both than is given, and one just inside the true gap may be missed."]}, "run_times": {"this_property": ["Our DFT code, HSE06 single point (36 atoms, 2×2×2 k-mesh): 71 s on 16 vCPUs (AMD EPYC).", "Our DFT code, r²SCAN single point with band energies (36 atoms, 50 k-points, bands at 4 k-points): 10 s on 16 vCPUs (AMD EPYC).", "Our DFT code, r²SCAN DFPT Γ-point phonons, permittivity and Born charges with their ground state (36 atoms, 16 k-points, further k-points of its own for the field's response): 96 s on 16 vCPUs (AMD EPYC).", "pydefect, finite-size charge corrections, 19 runs: 2 to 4 s each on 4 vCPUs, summing to 51 s.", "Its runs, timed or not, include those on the perfect crystal, and the semilocal search for the defect's structures."]}}